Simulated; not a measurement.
{"material": "amorphous SiO₂/largely crystalline HfO₂ with an oxide layer of P, at 3.6×10¹⁴ cations/cm²", "family": "thinner and thicker dipole layers between amorphous silica and largely crystalline hafnia", "design": {"dopant": "P", "codopant": null, "share": 50, "cations": 4}, "added_cations_1e14_per_cm2": {"P": 3.63}, "method": "Learned potentials made this structure. NEP89 quenched the two films, and PET-MAD relaxed them, and then, with every mass set to 25 u, melted the middle of the stack at 5000 K, held it at 3200 K for 4.5 ps, cooled it to 1400 K in 9 ps and then to 100 K, and relaxed it. r²SCAN at 500 eV (PAW, Γ point, dipole correction) then relaxed it for up to 12 steps, towards 0.12 eV/Å. Atoms tagged 0 stayed where the potentials put them, and those tagged 2 moved as one body. The undoped stacks' and crystalline oxides' values were calculated beforehand in the DFT code, with the same PAW files. A threshold shift is the vacuum step of a blank, which is the same stack with a layer of HfO₂, less this stack's. In trials with P alone, at eight cations a cell, no chain of bonds joined the silica to the hafnia in 3 of 16 cells. The shift of such a cell is that of two separate faces with the oxide between them, and not of a bonded gate stack. The blank's layer has as many cations as this one. What HSE06 adds to the blank is taken from a blank with eight. No cell was tested for whether bonds still join the silica to the hafnia.", "check_against_measurements": "At this dose the method failed its check. With La, Al and Y, mean shifts from the blank were 0.165 V off, where predicting no shift gives 0.166, though the three came out in the measured order. From the stack with no layer, which wasn't the check's zero, they were 0.05 V off. The measured values were interpolated or scaled from other doses, and the other elements and quantities are unchecked at this one. No measured shift was compared for P.", "limits": "There is no silicon channel, gate metal or fixed charge, and the layer was put at the interface by hand. The potentials have no explicit long-range electrostatics. PET-MAD's energies favour large dipoles more than r²SCAN's do, so it probably exaggerates differences between layers. The slab's free faces can set its gap. The melt's height is fixed by an assumed volume for each oxide, which the added thickness mostly repeats.", "note": "This is one small glass. Its step scatters from glass to glass by 0.6 to 1.2 V, depending on the layer, so only the mean of many is a prediction. A state's shares are as the DFT code divides it among the atoms, and another division would give other shares.", "zero_of_the_shifts": "The blank only adds HfO₂ to HfO₂, which should shift nothing, yet its vacuum step lies 0.21 ± 0.05 V from that of the stack with no layer, for an unknown cause. So the zero of these shifts is unsure by about that much, and those from the blank were mostly more negative than the measured ones.", "threshold_shift_of_all_cells_V": {"mean": -0.43, "standard_error": 0.091, "cells": 123, "mean_from_the_stack_with_no_layer": -0.207}, "r2SCAN": {"vacuum_step_hafnia_less_silica_eV": 0.239, "slab_gap_eV": 4.001, "highest_filled_state_shares": {"Si": 0.0, "O": 0.96, "Hf": 0.04, "P": 0.0}, "lowest_empty_state_shares": {"Si": 0.3, "O": 0.69, "Hf": 0.01, "P": 0.0}, "threshold_shift_V": -0.905, "largest_force_left_eV_per_angstrom": 0.063, "dopants": {"P": {"effective_coordination_number": 3.94, "oxygen_bond_angstrom": 1.538, "share_of_its_oxygens_on_Si": 0.19, "share_of_its_oxygens_on_Hf": 0.75}}, "Si_O_Si_bridges": 44, "oxygens_on_one_Si": 8, "O_O_bonds": 0}, "structure_from_the_learned_potentials": {"cell_angstrom": [10.5, 10.5, 28.0], "elements": "Si O Si O O O O O O Si O O Si O O O Si O O O Si O O O Si O O O O O Si O Si Si Si Si Si Si O O O O O Si Si O O O Si O O Si O Si Si O O Si O Si O O O O Si O O O O O Si O O O O Hf O O O O Hf O O Hf O Hf Hf O O O O O Hf O Hf O Hf O Hf Hf Hf O Hf O Hf O Hf O Hf O O Hf O O Hf O Hf O O O O O O Hf Hf Hf Hf O O O O Hf O O O O O O O O O Hf O O O O O P O O O O O P O P O P", "tags": "11010110011110111000000011111010111100011100100100101001100110111001000112222112122212121111211211121212221122211211221112111221122222221111221211111111111111", "positions_angstrom": [[9.442, 1.206, 10.879], [6.354, 6.676, 13.199], [9.562, 9.841, 6.291], [8.175, 8.15, 12.519], [8.583, 8.67, 5.683], [9.937, 2.655, 11.496], [1.898, 1.931, 11.811], [3.155, 3.699, 7.846], [9.185, 4.072, 5.586], [3.18, 4.726, 11.103], [2.677, 0.286, 9.704], [0.298, 0.427, 10.398], [7.562, 8.34, 9.487], [2.905, 9.26, 7.578], [4.55, 9.066, 9.584], [6.262, 3.067, 10.006], [3.003, 9.274, 9.204], [1.441, 1.63, 7.282], [7.373, 2.01, 5.765], [2.531, 6.176, 7.296], [7.741, 3.559, 6.217], [5.068, 5.57, 7.576], [2.299, 7.861, 5.355], [6.284, 1.317, 8.037], [1.801, 0.525, 11.039], [1.186, 2.941, 9.531], [9.084, 8.485, 10.048], [3.896, 3.298, 10.923], [8.913, 0.022, 11.878], [8.574, 0.166, 7.308], [5.496, 9.855, 10.628], [7.752, 3.458, 7.873], [1.812, 8.375, 11.844], [7.21, 2.36, 8.927], [5.251, 2.467, 11.097], [7.652, 0.98, 17.936], [7.122, 0.737, 6.78], [2.515, 6.272, 5.678], [0.587, 4.054, 7.301], [2.506, 7.398, 12.988], [5.071, 0.871, 10.967], [3.443, 5.548, 9.734], [2.121, 0.061, 5.377], [1.067, 1.28, 5.713], [6.651, 7.695, 12.021], [4.037, 5.784, 5.201], [10.129, 0.573, 5.378], [0.215, 8.318, 12.064], [3.575, 5.255, 8.13], [0.416, 9.106, 6.802], [7.305, 2.393, 14.478], [7.108, 8.424, 6.382], [8.409, 1.612, 9.719], [5.492, 5.781, 6.015], [1.964, 9.177, 6.252], [6.927, 9.788, 9.882], [2.184, 8.22, 10.229], [1.657, 3.068, 8.018], [7.347, 8.009, 7.941], [0.963, 3.078, 11.124], [6.824, 7.228, 10.46], [6.373, 9.893, 6.222], [3.77, 5.409, 12.459], [1.589, 4.533, 11.452], [9.292, 8.932, 11.618], [0.985, 2.749, 5.004], [1.237, 5.369, 5.13], [0.828, 6.584, 16.571], [6.233, 7.219, 5.749], [6.572, 4.59, 5.689], [0.334, 4.105, 5.701], [5.617, 8.969, 11.996], [5.34, 5.417, 18.047], [2.309, 8.245, 21.176], [0.546, 3.311, 22.991], [4.058, 7.131, 21.463], [5.803, 5.724, 20.977], [9.612, 4.597, 17.049], [6.447, 0.874, 16.868], [7.562, 0.504, 22.928], [5.62, 10.173, 15.61], [4.054, 3.315, 22.989], [0.552, 0.502, 22.934], [4.051, 1.88, 21.464], [6.238, 7.085, 16.43], [0.558, 7.128, 21.469], [9.403, 5.542, 18.832], [7.55, 3.314, 22.987], [7.801, 4.552, 19.243], [0.258, 9.904, 18.829], [10.132, 3.476, 14.868], [2.571, 8.105, 17.446], [9.3, 4.464, 22.564], [0.221, 9.133, 16.234], [6.065, 3.672, 18.966], [2.296, 0.468, 20.979], [9.265, 8.789, 19.114], [1.901, 5.245, 14.245], [8.435, 3.384, 15.882], [2.3, 4.463, 22.564], [2.143, 6.489, 18.605], [5.802, 2.996, 21.169], [7.519, 7.212, 14.77], [4.05, 5.755, 22.93], [0.548, 1.878, 21.462], [4.064, 8.563, 22.991], [5.576, 5.076, 16.038], [0.802, 1.908, 19.222], [5.803, 4.465, 22.558], [7.557, 8.564, 22.989], [5.808, 8.248, 21.168], [2.192, 3.31, 18.743], [9.019, 1.575, 17.14], [9.301, 5.724, 20.984], [0.924, 4.467, 15.963], [7.883, 9.963, 18.426], [9.311, 9.716, 22.56], [9.311, 8.246, 21.176], [2.67, 4.931, 17.44], [0.319, 7.207, 19.37], [7.02, 9.111, 14.887], [0.562, 8.561, 22.996], [3.684, 9.484, 15.594], [5.758, 7.358, 18.418], [0.607, 0.808, 17.576], [7.553, 1.88, 21.458], [5.81, 9.713, 22.559], [7.598, 7.296, 19.338], [1.485, 2.696, 16.881], [5.805, 0.471, 20.977], [7.549, 5.756, 22.936], [7.558, 7.131, 21.464], [4.054, 0.504, 22.933], [2.299, 2.992, 21.179], [9.306, 0.471, 20.973], [2.294, 5.72, 20.981], [0.789, 4.754, 19.095], [4.098, 2.875, 19.232], [3.968, 7.091, 19.351], [9.21, 7.478, 17.431], [0.552, 5.753, 22.941], [2.309, 9.713, 22.565], [7.248, 1.931, 19.192], [9.3, 2.998, 21.171], [5.195, 1.082, 14.224], [4.091, 6.271, 14.786], [2.224, 9.914, 12.151], [10.274, 7.702, 16.266], [6.546, 3.506, 16.997], [7.425, 5.142, 15.229], [4.822, 9.198, 17.681], [5.889, 2.8, 12.541], [5.015, 3.541, 14.734], [3.346, 9.349, 17.097], [9.541, 7.257, 14.981], [5.845, 2.459, 14.058], [2.599, 0.114, 17.527], [3.059, 6.077, 13.706]]}, "structure_after_r2SCAN": {"cell_angstrom": [10.5, 10.5, 28.0], "elements": "Si O Si O O O O O O Si O O Si O O O Si O O O Si O O O Si O O O O O Si O Si Si Si Si Si Si O O O O O Si Si O O O Si O O Si O Si Si O O Si O Si O O O O Si O O O O O Si O O O O Hf O O O O Hf O O Hf O Hf Hf O O O O O Hf O Hf O Hf O Hf Hf Hf O Hf O Hf O Hf O Hf O O Hf O O Hf O Hf O O O O O O Hf Hf Hf Hf O O O O Hf O O O O O O O O O Hf O O O O O P O O O O O P O P O P", "tags": "11010110011110111000000011111010111100011100100100101001100110111001000112222112122212121111211211121212221122211211221112111221122222221111221211111111111111", "positions_angstrom": [[9.382, 1.334, 10.9], [6.265, 6.921, 13.274], [9.562, 9.841, 6.291], [8.109, 8.282, 12.493], [8.583, 8.67, 5.683], [9.878, 2.797, 11.476], [1.821, 2.055, 11.798], [3.155, 3.699, 7.846], [9.185, 4.072, 5.586], [3.127, 4.851, 11.108], [2.605, 0.411, 9.643], [0.227, 0.576, 10.358], [7.504, 8.404, 9.488], [2.905, 9.26, 7.578], [4.492, 9.205, 9.596], [6.106, 3.206, 9.852], [2.954, 9.382, 9.197], [1.441, 1.63, 7.282], [7.373, 2.01, 5.765], [2.531, 6.176, 7.296], [7.741, 3.559, 6.217], [5.068, 5.57, 7.576], [2.299, 7.861, 5.355], [6.284, 1.317, 8.037], [1.737, 0.673, 10.986], [1.164, 3.016, 9.524], [9.023, 8.579, 10.042], [3.816, 3.407, 10.977], [8.88, 0.137, 11.887], [8.574, 0.166, 7.308], [5.464, 10.002, 10.603], [7.752, 3.458, 7.873], [1.75, 8.539, 11.8], [7.132, 2.413, 8.922], [5.208, 2.628, 11.05], [7.584, 1.392, 17.818], [7.122, 0.737, 6.78], [2.515, 6.272, 5.678], [0.587, 4.054, 7.301], [2.487, 7.616, 12.924], [5.06, 1.027, 10.926], [3.427, 5.612, 9.709], [2.121, 0.061, 5.377], [1.067, 1.28, 5.713], [6.566, 7.842, 12.03], [4.037, 5.784, 5.201], [10.129, 0.573, 5.378], [0.162, 8.454, 12.036], [3.575, 5.255, 8.13], [0.416, 9.106, 6.802], [7.336, 2.781, 14.368], [7.108, 8.424, 6.382], [8.285, 1.71, 9.795], [5.492, 5.781, 6.015], [1.964, 9.177, 6.252], [6.875, 9.866, 9.826], [2.112, 8.345, 10.192], [1.657, 3.068, 8.018], [7.347, 8.009, 7.941], [0.905, 3.21, 11.111], [6.743, 7.332, 10.48], [6.373, 9.893, 6.222], [3.716, 5.614, 12.414], [1.53, 4.667, 11.412], [9.237, 9.051, 11.603], [0.985, 2.749, 5.004], [1.237, 5.369, 5.13], [0.794, 7.033, 16.451], [6.233, 7.219, 5.749], [6.572, 4.59, 5.689], [0.334, 4.105, 5.701], [5.579, 9.146, 11.978], [5.305, 5.85, 17.92], [2.245, 8.69, 21.032], [0.482, 3.757, 22.847], [3.994, 7.577, 21.319], [5.74, 6.17, 20.833], [9.543, 5.039, 16.949], [6.427, 1.284, 16.7], [7.498, 0.95, 22.784], [5.595, 10.532, 15.501], [3.99, 3.761, 22.846], [0.489, 0.948, 22.79], [3.988, 2.326, 21.321], [6.187, 7.515, 16.317], [0.494, 7.574, 21.326], [9.311, 5.989, 18.72], [7.486, 3.76, 22.843], [7.735, 4.969, 19.126], [0.189, 10.348, 18.645], [10.094, 3.845, 14.812], [2.519, 8.569, 17.321], [9.236, 4.909, 22.42], [0.252, 9.591, 16.026], [5.991, 4.106, 18.847], [2.232, 0.913, 20.836], [9.211, 9.233, 18.971], [1.839, 5.5, 14.154], [8.402, 3.779, 15.817], [2.236, 4.909, 22.421], [2.074, 6.955, 18.468], [5.738, 3.441, 21.026], [7.553, 7.608, 14.729], [3.987, 6.2, 22.787], [0.484, 2.323, 21.318], [4.0, 9.009, 22.847], [5.564, 5.485, 15.918], [0.745, 2.345, 19.09], [5.739, 4.91, 22.415], [7.494, 9.009, 22.845], [5.745, 8.693, 21.024], [2.128, 3.765, 18.671], [8.964, 1.985, 17.048], [9.237, 6.169, 20.84], [0.85, 4.877, 15.915], [7.779, 10.378, 18.324], [9.247, 10.162, 22.416], [9.248, 8.691, 21.032], [2.619, 5.377, 17.361], [0.236, 7.663, 19.217], [7.014, 9.502, 14.763], [0.499, 9.006, 22.853], [3.635, 9.867, 15.422], [5.702, 7.791, 18.298], [0.565, 1.268, 17.429], [7.489, 2.325, 21.314], [5.747, 10.159, 22.416], [7.577, 7.698, 19.172], [1.449, 3.138, 16.795], [5.742, 0.917, 20.833], [7.485, 6.202, 22.793], [7.494, 7.576, 21.32], [3.991, 0.95, 22.789], [2.235, 3.437, 21.035], [9.243, 0.916, 20.829], [2.23, 6.165, 20.837], [0.705, 5.208, 18.964], [4.037, 3.312, 19.119], [3.912, 7.544, 19.205], [9.155, 8.002, 17.212], [0.488, 6.198, 22.798], [2.246, 10.159, 22.421], [7.172, 2.358, 19.054], [9.236, 3.444, 21.027], [5.197, 1.468, 14.13], [4.012, 6.559, 14.734], [2.167, 10.07, 12.09], [10.276, 8.172, 16.098], [6.461, 3.896, 16.876], [7.45, 5.558, 15.205], [4.772, 9.655, 17.515], [5.969, 3.057, 12.397], [5.067, 3.955, 14.542], [3.291, 9.795, 16.924], [9.581, 7.697, 14.799], [5.883, 2.824, 13.944], [2.56, 0.576, 17.319], [3.011, 6.311, 13.65]]}, "run_times": ["melt and quench of 2 cells with the learned potential PET-MAD, 64 runs (158 atoms): 2,179 to 6,415 s each on 4 vCPUs (AMD EPYC, Intel Xeon).", "r²SCAN relaxation, 128 runs (158 atoms): 103 to 735 s each on 16 vCPUs (AMD EPYC, Intel Xeon).", "HSE06 single point, 4 runs (158 atoms): 361 to 470 s each on 16 vCPUs (AMD EPYC)."]}